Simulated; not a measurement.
{"step": "SiF2CH3* → CH3* + SiF2*", "face": "NiSi₂(111)", "about": "Part of a network of reactions for the thermal atomic layer deposition of NiSi2 on itself. The slab was cut from the crystal at rev-vdW-DF2's lattice (a = 5.437 Å), and is 10.9 Å thick, with its lowest 50% of atoms held and Si outermost. In rev-vdW-DF2 it had the lowest surface energy of 18 endings of 9 low-index faces that aren't polar, each in its smallest cell, at chemical potentials midway between those of the film's equilibria with its two neighbouring solids. In rev-vdW-DF2's tests of this slab with Cl, CO and an adatom, a finer k-mesh than the energies' moved an energy of adsorption by up to 0.02 eV (2.5%), a wider cell (where the site was the same) by 0.009 eV (1.1%), and more held layers by 0.01 eV (1.2%), where the percentages are of those energies' mean size.", "method": "Plane-wave PAW DFT in our DFT code. rev-vdW-DF2 made the structures and vibrations, from starts that learned potentials proposed, and r²SCAN+rVV10, optB88-vdW and RPBE are single points on those structures. optB88-vdW is close kin to rev-vdW-DF2, so their agreement shows little, and RPBE has no dispersion, so it binds large fragments too weakly. A star marks what is adsorbed. Each fragment is alone in its cell on a clean face, where a film that grows is crowded and rough. Energies are electronic, with no zero-point energy unless they say so. The slab is Ni36Si72, with its lowest 54 atoms held, in a cell of 1.15 nm² by 27.5 Å, with a dipole correction. Its k-mesh is 2×2 shifted for structures and 3×3 shifted for energies, which are extrapolated from a Gaussian smearing of 0.2 eV. Each energy had a search for lower electronic states. rev-vdW-DF2's also tested for a magnet, and the other methods have spin only where it found one. Wavenumbers are with the slab held still, so by the reduced mass the stretch of a bond to one of its atoms is too low, by up to about half where that atom is much the lighter. Reactants and products are each at their lowest found, and apart, from runs that aren't among those timed here. Atoms count as bonded within 1.22 times the sum of their covalent radii plus 0.1 Å, and hollows of different stacking aren't told apart.", "search": "The learned potential PET-MAD began 18 scans and 40 guesses with the bonds half made, and refined the lowest, which it also tried at 24 other places. Another learned potential climbed from 32 copies of the lowest tops. DFT tried 4 of the lowest paths, and a lower one may exist. Moves between sites and conformers are taken to be faster than the step. One calculator jumped between all these structures, which is the likely cause of any warning on its trajectory's energy.", "known_errors": ["Against 15 barriers of small molecules on Ru, Rh, Ir and NiAl, derived from measurements (three are those of functionals that match molecular beams, one of them RPBE), the mean absolute error was 0.41 eV (46% of the mean size) in rev-vdW-DF2, 0.50 (55%) in r²SCAN+rVV10, 0.35 (39%) in optB88-vdW and 0.16 (18%) in RPBE. On average rev-vdW-DF2 put the 7 from the gas 0.56 eV (77%) too low, the 5 splittings on the surface 0.29 eV (31%) too low and the 3 recombinations 0.28 eV (22%) too high. In rev-vdW-DF2, 29 differences between them of over 0.2 eV (0.87 on average) were 58% off, and 86% had the right sign. So rev-vdW-DF2 missed our pass mark (0.2 eV and 25%, with differences under 50% off and 85% right in sign). RPBE met it. Trends between faces are barely tested. No measured case had a halogen, a precursor or a large ligand, or was on Mo or a silicide.", "A random 162 steps were searched again on PET-MAD alone, about three times as hard and from another seed. In rev-vdW-DF2 its top was over 0.1 eV lower (about 14% of a typical barrier) in 24, and that much higher in 11. Only 10 of the lower ones were converged saddles that lead to the products, and those were at most 0.5 eV lower.", "As a test of the program alone, VASP made r²SCAN+rVV10 single points on the same structures for 1099 steps of smaller fragments without spin. Its barriers differed from our DFT code's by a mean 0.004 eV (0.6% of their mean size), and by at most 0.03."], "outcome": "The top is a saddle that was converged on DFT's forces, with a negative curvature along its mode. DFT relaxations from its two sides gave the structures before and after it. Those could stop at 0.05 eV/Å, so either may be a shelf and no true minimum.", "top_above_the_reactants_eV": {"rev-vdW-DF2": 1.53, "r²SCAN+rVV10": 1.59, "optB88-vdW": 1.64, "RPBE": 1.75, "range": "0.22 eV, 14% of their mean size (0.11 eV without RPBE)"}, "reaction_energy_eV": {"rev-vdW-DF2": 0.24, "r²SCAN+rVV10": 0.26, "optB88-vdW": 0.26, "RPBE": 0.29, "range": "0.05 eV, 19% of their mean size (0.02 eV without RPBE)", "signs": "agree"}, "rates": {"about": "By transition-state theory, at kT/h over the highest in free energy of the top and the two sides, with no tunnelling, diffusion or count of equivalent paths. Where two fragments meet, a constant is per site, and is to be multiplied by both coverages. The adsorbate's atoms vibrate harmonically on a rigid slab, with imaginary modes and those under 50 cm⁻¹ raised to that, which understates the entropy of what is loosely bound.", "°C": [200, 300, 400], "forward": {"rev-vdW-DF2_zero_point_change_to_the_top_eV": -0.04, "rev-vdW-DF2_prefactor_over_the_top_at_300_°C_per_s": "7.3e+11", "log10_rate_constant_per_s": {"rev-vdW-DF2": [-4.0, -1.2, 0.7], "r²SCAN+rVV10": [-4.7, -1.8, 0.3], "optB88-vdW": [-5.2, -2.2, -0.1], "RPBE": [-6.4, -3.2, -1.0], "range": [2.4, 2.0, 1.7], "range_without_RPBE": [1.2, 1.0, 0.8]}}, "backward": {"rev-vdW-DF2_zero_point_change_to_the_top_eV": -0.02, "rev-vdW-DF2_prefactor_over_the_top_at_300_°C_per_s": "1.9e+12", "log10_rate_constant_per_s": {"rev-vdW-DF2": [-1.3, 1.1, 2.8], "r²SCAN+rVV10": [-1.7, 0.8, 2.5], "optB88-vdW": [-2.2, 0.4, 2.1], "RPBE": [-3.1, -0.4, 1.5], "range": [1.8, 1.5, 1.3], "range_without_RPBE": [0.9, 0.7, 0.7]}}}, "in_rev-vdW-DF2": {"apart": {"SiF2CH3*": "Si to 1 Si", "CH3*": "C to 1 Si", "SiF2*": "Si to 2 Si"}, "along_the_path": {"before": {"eV_against_the_top_on_the_structures_mesh": -0.95, "parting_C1–Si5_Å": 1.87, "bonded": "Si to 1 Ni"}, "top": {"eV_against_the_top_on_the_structures_mesh": 0.0, "parting_C1–Si5_Å": 2.15, "bonded": "C to 1 Si; Si to 1 Ni and 2 Si"}, "after": {"eV_against_the_top_on_the_structures_mesh": -1.08, "parting_C1–Si5_Å": 3.73, "bonded": "C to 1 Si; Si to 1 Ni and 2 Si"}}, "at_the_top": {"bonds_to_the_slab_Å": {"C1–Si(s)": [2.19], "Si5–Ni(s)": [2.24], "Si5–Si(s)": [2.52, 2.72]}, "own_bonds_Å": {"C1–H2": 1.1, "C1–H3": 1.11, "C1–H4": 1.1, "C1–Si5": 2.15, "Si5–F6": 1.62, "Si5–F7": 1.61}, "bader_charge_e": -0.2, "bader_charges_e": {"C1": -0.75, "H2": 0.05, "H3": 0.08, "H4": 0.07, "Si5": 2.07, "F6": -0.86, "F7": -0.85}, "work_function_eV": {"clean": 4.74, "with_it": 4.65}, "d_band_centre_of_the_bonded_atoms_when_clean_eV": -2.67, "largest_move_of_a_slab_atom_Å": 0.19, "wavenumbers_cm-1": "239i 56 90 108 161 169 187 269 291 374 391 626 711 796 857 1212 1350 1386 2891 2961 3034", "structure_Å": "C1 0.00 0.00 2.21; H2 -0.46 1.00 2.23; H3 0.52 -0.19 3.17; H4 -0.79 -0.77 2.21; Si5 2.06 0.13 1.62; F6 2.41 -1.30 2.30; F7 2.46 1.21 2.75; Si(s) 0.16 -0.38 0.06; Ni(s) 2.17 0.68 -0.54; Si(s) 4.22 -0.40 0.05"}}, "run_times": ["a search for a fragment's poses with the learned potential PET-MAD (115 atoms): 1,303 s on 16 vCPUs (Intel Xeon).", "a search for a step's saddles with the learned potential PET-MAD (115 atoms): 2,616 s on 16 vCPUs (Intel Xeon).", "rev-vdW-DF2 search for a saddle and its ends in our DFT code, with the learned potential PET-MAD choosing the steps, 2 runs (115 atoms): 617 to 5,105 s each on 16 vCPUs (AMD EPYC, Intel Xeon).", "rev-vdW-DF2 relaxation of a slab in our DFT code (108 atoms): 33 s on 16 vCPUs (AMD EPYC).", "rev-vdW-DF2 single point on a slab in our DFT code, with a search for lower electronic states, 3 runs (108 to 115 atoms): 26 to 410 s each on 16 vCPUs (AMD EPYC).", "r²SCAN+rVV10 single point on a slab in our DFT code, with a search for lower electronic states, 2 runs (108 to 115 atoms): 128 to 589 s each on 16 vCPUs (AMD EPYC, Intel Xeon).", "optB88-vdW single point on a slab in our DFT code, with a search for lower electronic states, 2 runs (108 to 115 atoms): 47 to 248 s each on 16 vCPUs (AMD EPYC, Intel Xeon).", "RPBE single point on a slab in our DFT code, with a search for lower electronic states, 2 runs (108 to 115 atoms): 45 to 73 s each on 16 vCPUs (AMD EPYC).", "searches for saddles and their ends with a learned potential, and not DFT (115 atoms): 21 s on one shared H100.", "rev-vdW-DF2 force constants of an adsorbate by finite differences in our DFT code, 2 runs (115 atoms): 290 to 1,695 s each on 16 vCPUs (AMD EPYC)."]}